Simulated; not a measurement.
{"formula": "Ga2GeO5", "space_group": "Pnnm", "property": "quasiparticle band gap", "method": {"name": "G₀W₀ from r²SCAN, without phonons or spin–orbit coupling, but for the values that name the coupling", "program": "dft", "known_error": "In our tests on 25 oxides such as SnO₂, CaO and LaAlO₃, G₀W₀ from r²SCAN missed 12 measured band gaps by 0.4 eV on average, either way, and lay 0.3 above 13 edges of absorption."}, "notes": ["For the gap with spin–orbit coupling, each band edge is moved as the coupling moves it in r²SCAN.", "Excitons absorb light below this gap: by some tens of meV in a covalent semiconductor, by up to several tenths of an eV in an oxide, and by 1 to 4 eV where molecular ions or separate groups, such as NO₂⁻ or VO₄³⁻, hold them.", "The DFT code gives the quasiparticle levels, and our own scripts extrapolate them in plane waves and k-points and interpolate them onto a denser mesh of k-points.", "Coordinates of k are in the reciprocal axes of the conventional cell."], "caution": "Some of these results are doubtful; see the notes after them.", "structure": {"cell": {"a": 8.12, "b": 8.286, "c": 5.842}, "sites": [["Ga", "4e", 0, 0, 0.2437], ["Ga", "4g", 0.1304, 0.3601, 0], ["Ge", "4g", 0.2464, 0.7511, 0], ["O", "4g", 0.0741, 0.1367, 0], ["O", "4g", 0.1003, 0.5983, 0], ["O", "4g", 0.4309, 0.638, 0], ["O", "8h", 0.229, 0.8732, 0.2439]], "relaxed_in": "r²SCAN", "starting_structure": "a calculated one from the Materials Cloud three-dimensional crystals database, as copied in the data set Massive Atomic Diversity"}, "values": {"band_gap_eV": 5.36, "gap_type": "direct, or nearly so", "valence_top_at": "Γ", "conduction_bottom_at": "Γ", "least_direct_gap_eV": 5.36, "numerical_error_eV": 0.07, "quasiparticle_weight_at_valence_top": 0.78, "quasiparticle_weight_at_conduction_bottom": 0.85, "gap_between_the_same_states_in_r²SCAN_eV": 3.29, "gap_between_the_same_states_with_bare_exchange_eV": 13.2, "band_gap_with_spin_orbit_eV": 5.36, "least_direct_gap_with_spin_orbit_eV": 5.36}, "ground_state": {"method": "r²SCAN", "program": "dft", "energy_above_hull_meV_per_atom": 14, "band_gap_eV": 3.29, "magnetic_order": "none"}, "notes_on_the_results": {"notes": ["Other k-points, in another valley or along a flat band, lie so near an edge in energy that whether the gap is direct is too close to tell. Taken at face value, the valence band is 0.03 eV lower at the zone-boundary point k = (0.5, 0.5, 0) than at Γ.", "On 16 k-points, with the screening and the empty bands cut off at 100 eV, G₀W₀'s gap is an unconverged 4.98 eV. Extrapolating the mesh, from 8 and 16 points, changes that by −0.01 eV. Extrapolating the basis, by runs with harder PAW files and cutoffs of up to 260 eV on a coarser mesh, and by a remainder that is fitted to higher cutoffs in small cells, changes it by +0.39 eV. The numerical error is about ±0.07 eV, mostly from the basis.", "Spin–orbit coupling changes r²SCAN's gap by under 0.02 eV."]}, "run_times": {"this_property": ["G₀W₀@r²SCAN quasiparticle energies with their ground state, 3 runs (32 atoms): from 22 s (8 k-points, 1,033 bands, 100 eV screening cutoff) to 57 s (2 k-points, 2,064 bands, 165 eV screening cutoff) on 16 vCPUs (AMD EPYC), summing to 2.0 min.", "G₀W₀@r²SCAN quasiparticle energies with their ground state, 2 runs (32 atoms, 2 k-points): 20 s (1,033 bands, 100 eV screening cutoff) and 73 s (1,132 bands, 105 eV screening cutoff) on 4 vCPUs (AMD EPYC).", "G₀W₀@r²SCAN quasiparticle energies with their ground state (32 atoms, 2 k-points, 3,914 bands, 260 eV screening cutoff): 2.1 min on 60 vCPUs (Intel Xeon).", "r²SCAN+SOC single point with band energies (32 atoms, 24 k-points, with a search for the band edges over many further k-points): 37 s on 16 vCPUs (AMD EPYC).", "Together these used 2.9 vCPU-hours."]}}